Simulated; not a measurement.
{"material": "Al0.75Sc0.25N with La on 8.33% of the cation sites, as a (0001) film at +2% biaxial strain", "series": ["Wurtzites with 4 La on cation sites, in a cell of 48 formula units, as a film at +2% strain: the host changes", "Al0.75Sc0.25N with 4 X on cation sites, in a cell of 48 formula units, as a film at +2% strain: the element X changes", "Al0.75Sc0.25N with 4 La on cation sites, in a cell of 48 formula units, as a film: the strain changes", "Al0.75Sc0.25N with n La on cation sites, in a cell of 48 formula units, as a film at +2% strain: the number n changes"], "method": "Plane-wave PAW DFT in our DFT code, with static nuclei, in a neutral periodic cell of 48 formula units, Al32Sc12La4N48. Structures were searched with the learned potential PET-MAD, which also proposed the steps, and relaxed on r²SCAN+rVV10's forces at the k-point (¼, ¼, ¼). Values in r²SCAN, PBEsol and LDA are each relaxed again in that functional, on its own lattice, and HSE06's are single points on the r²SCAN+rVV10 structures. Energies, gaps and charges are taken on four k-points that include Γ, after a search for lower electronic states, which also tries spin in the main method, and in the others if the gap is narrow. A gap is between the last filled and the first empty level there, a defect's included. The smooth cutoff is centred at 570 eV, or 510 eV in HSE06. The film is a bulk cell with no surfaces, whose plane is held at this strain from the same composition's stress-free wurtzite phase (positive is tensile). Its height is free. The cations are in one fixed quasi-random arrangement. Coordinations are Hoppe's effective ones, with their weighted bond lengths. The layered structure is the wurtzite's own cell, relaxed with each column's mean buckling held at zero, so it needn't be a minimum. Two cells' levels are lined up by the mean electrostatic potential at their N atoms. There is no vibrational, surface or interface energy.", "known_errors": ["The checks against measurements give mean differences, for r²SCAN+rVV10 unless another method is named. Our marks were set beforehand. A value's is in brackets, and changes between compositions or stresses have to be within 50% of their size, with 80% going the right way.", "The lattice constant a, against AlScN and GaScN films: 0.8% off on 13 values (mark 1%); the changes are 31% off; 9 of 9 go the right way. This met our marks.", "The ratio c/a, against AlScN, AlBN, GaScN and ZnMgO films: 0.9% off on 20 values (mark 1.5%); the changes are 33% off; 12 of 12 go the right way. This met our marks.", "The HSE06 gap, against AlScN, AlBN, AlYN and ZnMgO films: 12% off on 13 values (mark 10%); the changes are 39% off; 7 of 8 go the right way. This missed our marks.", "The dopant's share past which rock salt is lower than wurtzite, against where it first appears in films: 33% off on 4 values (mark 25%). This missed our marks. It's 49% against 35 to 40% in AlScN, 37% against 58% in ZnMgO, and 19% against 30% in AlCrN.", "Other dopants weren't checked, nor the effects of vacancies or strain.", "VASP's r²SCAN+rVV10 differs by 1% on 7 energies (of 339 meV per formula unit on average).", "In undoped crystals, on 33 energies (of 350 meV per formula unit on average), the differences from the RPA are 3% for r²SCAN+rVV10, 5% for r²SCAN, 9% for PBEsol, 6% for LDA and 4% for HSE06.", "A doped cell's stress-free phases are searched twice, the second time harder. So a lower form may remain.", "Another quasi-random arrangement of the dopants changed 36 energies between phases by 5% on average, and 27 meV per formula unit at most."], "energy_over_the_wurtzite_phase_meV_per_formula_unit": {"layered hexagonal (held flat)": {"r²SCAN+rVV10": 226.4, "r²SCAN": 232.8, "PBEsol": 183.1, "LDA": 184.2, "HSE06": 222.9, "methods_agree_on_the_sign": "yes"}}, "lowest_of_these": {"r²SCAN+rVV10": "wurtzite", "r²SCAN": "wurtzite", "PBEsol": "wurtzite", "LDA": "wurtzite", "HSE06": "wurtzite"}, "changes": {"from": "Al0.75Sc0.25N with La on 8.33% of the cation sites, as a (0001) film at 0% biaxial strain", "the layered hexagonal (held flat) phase's energy over the wurtzite phase's, in meV per formula unit": {"r²SCAN+rVV10": -116.1, "r²SCAN": -113.4, "PBEsol": -112.5, "LDA": -115.8, "HSE06": -114.0, "methods_agree_on_the_sign": "yes"}, "the wurtzite phase's gap, in eV": {"r²SCAN+rVV10": -0.12, "r²SCAN": -0.11, "PBEsol": -0.12, "LDA": -0.11, "HSE06": -0.12, "methods_agree_on_the_sign": "yes"}, "the wurtzite phase's last filled and first empty levels, in eV": {"HSE06": [0.04, -0.08]}}, "phases": {"wurtzite": {"search": "PET-MAD relaxed 17 starts, of which 17 kept this phase, and r²SCAN+rVV10 refined 1.", "r²SCAN+rVV10": {"a_A": 3.358, "c_A": 4.985, "c_over_a": 1.485, "mean_u": 0.4031, "least_and_most_buckling_of_a_column_A": [0.15, 0.62], "volume_per_cation_site_A3": 24.34, "by_element": {"Al": {"coordination": 3.9, "bond_A": 1.927, "bader_charge_e": 2.48}, "La": {"coordination": 4.2, "bond_A": 2.348, "bader_charge_e": 1.81}, "Sc": {"coordination": 4.1, "bond_A": 2.113, "bader_charge_e": 1.89}, "N": {"coordination": 3.6, "bond_A": 1.968, "bader_charge_e": -2.28}}, "mean_stress_in_the_plane_GPa": 5.4}, "r²SCAN": {"a_A": 3.362, "c_A": 5.0}, "PBEsol": {"a_A": 3.363, "c_A": 4.955}, "LDA": {"a_A": 3.337, "c_A": 4.906}, "gap_eV": {"r²SCAN+rVV10": 2.82, "r²SCAN": 2.86, "PBEsol": 2.43, "LDA": 2.38, "HSE06": 3.65}}, "layered hexagonal (held flat)": {"r²SCAN+rVV10": {"a_A": 3.358, "c_A": 4.578, "c_over_a": 1.363, "mean_u": 0.5, "least_and_most_buckling_of_a_column_A": [0.0, 0.0], "volume_per_cation_site_A3": 22.35, "by_element": {"Al": {"coordination": 3.7, "bond_A": 1.9, "bader_charge_e": 2.5}, "La": {"coordination": 4.5, "bond_A": 2.296, "bader_charge_e": 1.75}, "Sc": {"coordination": 4.3, "bond_A": 2.074, "bader_charge_e": 1.87}, "N": {"coordination": 3.5, "bond_A": 1.941, "bader_charge_e": -2.28}}, "mean_stress_in_the_plane_GPa": -13.4}, "r²SCAN": {"a_A": 3.362, "c_A": 4.597}, "PBEsol": {"a_A": 3.363, "c_A": 4.542}, "LDA": {"a_A": 3.337, "c_A": 4.493}, "gap_eV": {"r²SCAN+rVV10": 1.8, "r²SCAN": 1.84, "PBEsol": 1.41, "LDA": 1.36, "HSE06": 2.5}, "last_filled_and_first_empty_levels'_shifts_from_the_wurtzite_phase_eV": {"HSE06": [0.75, -0.39]}}}, "r²SCAN+rVV10_structure_of_the_wurtzite_phase": {"cell_A": [[10.073, 0.0, 0.0], [0.0, 11.631, 0.0], [0.0, 0.0, 9.97]], "fractional_positions": {"Al": "0.0003 0.0026 0.0019; 0.1604 0.2443 0.0183; 0.9997 0.1555 0.2551; 0.1642 0.4019 0.2529; 0.9935 0.9959 0.5010; 0.1548 0.2417 0.4960; 0.9966 0.1465 0.7503; 0.0026 0.4911 0.0266; 0.1631 0.9266 0.2553; 0.9979 0.5008 0.5035; 0.1597 0.7563 0.5200; 0.9893 0.6719 0.7494; 0.1594 0.9208 0.7476; 0.3360 0.1725 0.2659; 0.5055 0.4062 0.2714; 0.5113 0.2423 0.5037; 0.3298 0.4930 0.0269; 0.5015 0.7640 0.9992; 0.5085 0.9267 0.2561; 0.5069 0.7601 0.5032; 0.4997 0.9173 0.7473; 0.8422 0.2368 0.0155; 0.6653 0.1607 0.2568; 0.6722 0.9970 0.5062; 0.8351 0.2313 0.4972; 0.6747 0.1537 0.7474; 0.8304 0.7650 0.9937; 0.8276 0.9287 0.2522; 0.6719 0.5072 0.5002; 0.8339 0.7564 0.5138; 0.6690 0.6889 0.7449; 0.8387 0.9180 0.7505", "La": "0.1770 0.4095 0.7587; 0.0044 0.6846 0.2473; 0.8339 0.4000 0.7466; 0.6570 0.5108 0.9889", "Sc": "0.1656 0.7547 0.9705; 0.3226 0.0014 0.0084; 0.4940 0.2487 0.9902; 0.3323 0.9925 0.4795; 0.3295 0.1546 0.7310; 0.4994 0.4183 0.7161; 0.3393 0.6835 0.2338; 0.3296 0.5051 0.4676; 0.3462 0.6737 0.7401; 0.6704 0.9982 0.9880; 0.8332 0.4027 0.2497; 0.6638 0.6803 0.2538", "N": "0.9998 0.9991 0.1954; 0.1656 0.2377 0.2099; 0.9980 0.1553 0.4418; 0.1500 0.4050 0.4517; 0.9978 0.9913 0.6907; 0.1460 0.2207 0.6816; 0.0014 0.1644 0.9484; 0.1662 0.4134 0.9992; 0.0099 0.4866 0.2158; 0.1894 0.7854 0.1723; 0.9981 0.6710 0.4805; 0.1443 0.9082 0.4443; 0.0020 0.5209 0.6920; 0.1545 0.7573 0.7177; 0.9797 0.6556 0.9556; 0.1524 0.9305 0.9346; 0.3347 0.0087 0.2310; 0.5022 0.2482 0.2104; 0.3355 0.1788 0.4590; 0.5171 0.4071 0.4649; 0.3307 0.9798 0.6918; 0.5188 0.2349 0.6950; 0.3136 0.1711 0.9458; 0.4606 0.4133 0.9304; 0.3378 0.4856 0.2260; 0.5036 0.7755 0.1893; 0.3307 0.6946 0.4549; 0.5203 0.9152 0.4449; 0.3427 0.5149 0.6680; 0.5149 0.7653 0.6901; 0.3512 0.6556 0.9669; 0.4889 0.9164 0.9374; 0.6646 0.0062 0.1998; 0.8337 0.2239 0.2056; 0.6679 0.1580 0.4475; 0.8330 0.4099 0.4719; 0.6678 0.9931 0.7032; 0.8371 0.2075 0.6822; 0.6833 0.1739 0.9384; 0.8556 0.3977 0.9952; 0.6541 0.4987 0.2265; 0.8152 0.7797 0.1816; 0.6720 0.6739 0.4607; 0.8322 0.9171 0.4469; 0.6582 0.5295 0.6988; 0.8342 0.7600 0.7020; 0.6654 0.7066 0.9372; 0.8512 0.9201 0.9391"}}, "run_times": ["one phase's search with PET-MAD, and its r²SCAN+rVV10 relaxations in our DFT code, 2 runs (96 atoms): 236 to 328 s each on 4 vCPUs (AMD EPYC).", "one phase's r²SCAN+rVV10 relaxations in our DFT code as a clamped film, with starts and steps from PET-MAD (96 atoms): 89 s on 8 vCPUs (AMD EPYC).", "one route's r²SCAN+rVV10 relaxations and elastic bands in our DFT code, with starts and steps from PET-MAD (96 atoms): 800 s on 8 vCPUs (Intel Xeon).", "r²SCAN+rVV10 single points in our DFT code, with a search for lower electronic states and Bader charges (96 atoms): 1,349 s on 8 vCPUs (Intel Xeon).", "the phases, bands and saddle relaxed again in r²SCAN, in our DFT code, with steps from PET-MAD (96 atoms): 1,419 s on 8 vCPUs (Intel Xeon).", "r²SCAN single points in our DFT code, with a search for lower electronic states (96 atoms): 606 s on 8 vCPUs (Intel Xeon).", "the phases, bands and saddle relaxed again in PBEsol, in our DFT code, with steps from PET-MAD (96 atoms): 482 s on 8 vCPUs (Intel Xeon).", "PBEsol single points in our DFT code, with a search for lower electronic states (96 atoms): 72 s on 8 vCPUs (Intel Xeon).", "the phases, bands and saddle relaxed again in LDA, in our DFT code, with steps from PET-MAD (96 atoms): 676 s on 8 vCPUs (Intel Xeon).", "LDA single points in our DFT code, with a search for lower electronic states (96 atoms): 67 s on 8 vCPUs (Intel Xeon).", "HSE06 single points in our DFT code, with a search for lower electronic states (96 atoms): 560 s on 16 vCPUs (AMD EPYC)."]}